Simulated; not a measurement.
{"formula": "K2V3O8", "space_group": "P4bm", "property": "magnetic ground state among collinear orders", "method": {"name": "r²SCAN+U (U = 1 eV on V)", "program": "dft", "known_error": "On oxides and halides with a U in our tests, it told rightly whether a magnet has a net moment or is an antiferromagnet in 158 of 184, missed measured ordered moments by 0.3 μB on average, and gave an order to 10 of 11 that really have none. Its competing phases and elements may have used one too. Put on one zero, their energies agreed within 0.13 meV per atom in nine of ten, but about one magnetic run in fifty ended in another state."}, "notes": ["The moments are spins alone, and a site's is that within a sphere whose radius is about 0.4 of its atom's shortest bond.", "A label such as V1 counts that element's sites, in the structure's order.", "A U can give moments to a compound with one d electron that really has none, as it does the metal SrVO₃, and VO₂, whose ions really pair."], "caution": "Some of these results are doubtful; see the notes after them.", "structure": {"cell": {"a": 8.872, "c": 5.282}, "sites": [["K", "4c", 0.1691, 0.6691, 0], ["V", "2a", 0, 0, 0.461], ["V", "4c", 0.3659, 0.8659, 0.4685], ["O", "2a", 0, 0, 0.7639], ["O", "2b", 0.5, 0, 0.3465], ["O", "4c", 0.3693, 0.8693, 0.7777], ["O", "8d", 0.0866, 0.1921, 0.3533]], "relaxed_in": "r²SCAN+U (U = 1 eV on V)", "starting_structure": "a calculated one from the Materials Project"}, "values": {"magnetic_order": "ferromagnetic", "kind_of_order_is_decided_in_this_method": false, "net_moment_μB_per_formula_unit": 1.0, "magnetisation_T": 0.056, "site_moments_μB": {"V1": 0.66, "V2": 0.04, "O1": -0.1}, "list_of_orders": [{"order": "parallel spins", "energy_meV_per_magnetic_atom": 0}, {"order": "spins opposed in all of the V1–V1 pairs at 5.28 Å and none at 6.27 Å", "energy_meV_per_magnetic_atom": 0.0}, {"order": "spins opposed in none of the V1–V1 pairs at 5.28 Å and half at 6.27 Å", "energy_meV_per_magnetic_atom": 0.2}, {"order": "spins opposed in all of the V1–V1 pairs at 5.28 Å and half at 6.27 Å", "energy_meV_per_magnetic_atom": 0.2}]}, "measured": ["The measured magnetic order is antiferromagnetic, with nearest neighbours alternating within the layers, by neutron scattering, at low temperature (quoted by Rai et al., arXiv:cond-mat/0512506, 2005).", "A real order can be non-collinear, or repeat over a longer distance than any of the few arrangements that are calculated."], "ground_state": {"method": "r²SCAN+U", "program": "dft", "energy_above_hull_meV_per_atom": 0}, "notes_on_the_results": {"notes": ["By their coarse meshes of k-points, the list's energies can be several meV off.", "The lowest orders that were compared lie within 1 meV per magnetic atom of each other, so in this method the crystal would order only below about 10 K, if at all, unless other pairs of spins couple more strongly.", "The magnetic order is undecided, since the lowest states are too close to rank with confidence. One of them has opposed spins and no net moment, and the values are for another.", "This is the lowest state found from seven collinear starts. The list's distances and energies, per magnetic atom, are from rougher runs with fewer k-points, on the structure relaxed from parallel spins. With the full k-points, and relaxed only where that promised a gain, the best other state lies within 0.1 meV per magnetic atom of it. In the rougher runs, an opposed order at +0.4 meV per magnetic atom has a gap in r²SCAN+U that is 0.11 eV wider than parallel spins'. The list leaves out further states, from +0.4 up. The atoms that count as magnetic here are 1/3 of the V.", "The electrons with a U may settle in several states, and this is the lowest that a search found in this cell."]}}